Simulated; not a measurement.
{"series": "Cl in place of the X (X is the site's own atom), at the dangling bond that H129 leaves in a stack of SiO₂ on Si(110), and in stacks of the same bonding, by the channel's share of Ge", "what_changes": "the channel's share of Ge", "about": "These values are gathered from the members' own records, and the series may have further members that aren't given here. A pair of members is compared in the methods that have both. The methods disagree on it if two put it in opposite orders, each by more than any stated margin, and it's otherwise too close to tell if one is within that margin. Signs are counted likewise. A percentage is null where the mean size is within the margin. Agreement between methods doesn't show that they're right.", "quantities": [{"quantity": "the energy that passivation takes up, in eV, with atoms exchanged with their elements and the Fermi level at mid-gap in the material that each member names", "methods_and_checks": [{"for": ["0%: a dangling bond on O, backed by one Si, with Si"], "about": "Plane-wave PAW DFT, with waves that fade out about a cutoff of 510 eV and end at 561, the one k-point (¼, ¼, ¼) and 0.01 eV of Gaussian smearing. The meta-GGA r²SCAN and the screened hybrid HSE06 each relaxed all the atoms, at a fixed lattice. The learned potential PET-MAD proposed the forms. Each defect is in its lowest held charge, and a group such as OH is whole unless a note says otherwise. A layer's band edges are calculated apart, in the same functional on a k-mesh, and lined up by the potential at its inner atoms. They are the bulk material's, and lack a thin layer's confinement, though a monolayer's are those of the lone sheet. A crystal's have r²SCAN's shift from spin–orbit coupling, which nothing else has, and a glass's lie in the tails of its bands. Against 10 measured activation energies of H₂'s reaction with dangling bonds and of the H's loss, with zero-point terms, HSE06 was 0.35 eV off on average (16% of their size). That missed our marks, but beat predicting no change between like cases. The others' mean misses were: HISS 0.36 eV (17%), r²SCAN 0.39 eV (18%). At the Si and Ge of a channel, its barriers counted from H₂ in the gas were on average 0.33 eV too low (21%), and its energies to free an H atom 0.48 eV too high (18%). Some of the measured barriers count from H₂ dissolved in the oxide, which could move that first error by 0.1 eV (6%) either way. Those are all in Si, SiGe, SiC or SiO₂, and no other material's, passivant's or step's energy was checked. r²SCAN's anharmonic X–H stretches were on average 2.6% from 12 measured ones, some of them on free surfaces. That failed our check, as it did no better between like cases than predicting no change. Against 10 measured levels of dangling bonds at Si and SiC under SiO₂, HSE06 was 0.58 eV off on average (28% of the gap). That failed our check, as it did no better between like cases than predicting no change. On Si its +1/0 levels were on average 0.31 eV too low (28%), and its 0/−1 levels 0.13 eV too high (12%). On SiC those of a C adatom over a second-layer C, which may not be the measured centre, were 2.01 eV too high (62%). Against 46 measured levels of main-group defects in bulk crystals, placed in the middle of such stacks' channels, HSE06 gave a value for 43, and was 0.13 eV off on average (7% of the gap). That missed our marks, but beat predicting no change between like cases. Against 24 measured levels of transition metals placed likewise, HSE06 was 0.18 eV off on average (13% of the gap). That passed our check. Against 9 measured levels in insulators, which are less surely assigned, HSE06 gave a value for 7, and was 0.54 eV off on average (8% of the insulator's calculated gap), mostly too low. That missed our marks, but beat predicting no change between like cases. Against 36 measured valence offsets at insulators, HSE06 was 0.73 eV off on average (36% of their size), mostly too low. That missed our marks, but beat predicting no change between like cases. HSE06's isotropic hyperfine couplings were a median of 22% from 9 measured ones. That missed our marks, but beat predicting no change between like cases. For SiO₂ on Si(110), the HSE06 barrier for holes from Si into amorphous SiO₂, as a mean over its interfaces, is 0.91 eV (20%) under the median of 4 laboratories' measurements. For SiO₂ on Si(110), the HSE06 barrier for electrons from the valence edge of Si into amorphous SiO₂, as a mean over its interfaces, is 0.33 eV (8%) under the median of 2 laboratories' measurements."}, {"for": ["25%: a dangling bond on O, backed by one Si, with Si₀.₇₅Ge₀.₂₅"], "about": "Plane-wave PAW DFT, with waves that fade out about a cutoff of 510 eV and end at 561, the one k-point (¼, ¼, ¼) and 0.01 eV of Gaussian smearing. The meta-GGA r²SCAN and the screened hybrid HSE06 each relaxed all the atoms, at a fixed lattice. The learned potential PET-MAD proposed the forms. Each defect is in its lowest held charge, and a group such as OH is whole unless a note says otherwise. A layer's band edges are calculated apart, in the same functional on a k-mesh, and lined up by the potential at its inner atoms. They are the bulk material's, and lack a thin layer's confinement, though a monolayer's are those of the lone sheet. A crystal's have r²SCAN's shift from spin–orbit coupling, which nothing else has, and a glass's lie in the tails of its bands. Against 10 measured activation energies of H₂'s reaction with dangling bonds and of the H's loss, with zero-point terms, HSE06 was 0.35 eV off on average (16% of their size). That missed our marks, but beat predicting no change between like cases. The others' mean misses were: HISS 0.36 eV (17%), r²SCAN 0.39 eV (18%). At the Si and Ge of a channel, its barriers counted from H₂ in the gas were on average 0.33 eV too low (21%), and its energies to free an H atom 0.48 eV too high (18%). Some of the measured barriers count from H₂ dissolved in the oxide, which could move that first error by 0.1 eV (6%) either way. Those are all in Si, SiGe, SiC or SiO₂, and no other material's, passivant's or step's energy was checked. r²SCAN's anharmonic X–H stretches were on average 2.6% from 12 measured ones, some of them on free surfaces. That failed our check, as it did no better between like cases than predicting no change. Against 10 measured levels of dangling bonds at Si and SiC under SiO₂, HSE06 was 0.58 eV off on average (28% of the gap). That failed our check, as it did no better between like cases than predicting no change. On Si its +1/0 levels were on average 0.31 eV too low (28%), and its 0/−1 levels 0.13 eV too high (12%). On SiC those of a C adatom over a second-layer C, which may not be the measured centre, were 2.01 eV too high (62%). Against 46 measured levels of main-group defects in bulk crystals, placed in the middle of such stacks' channels, HSE06 gave a value for 43, and was 0.13 eV off on average (7% of the gap). That missed our marks, but beat predicting no change between like cases. Against 24 measured levels of transition metals placed likewise, HSE06 was 0.18 eV off on average (13% of the gap). That passed our check. Against 9 measured levels in insulators, which are less surely assigned, HSE06 gave a value for 7, and was 0.54 eV off on average (8% of the insulator's calculated gap), mostly too low. That missed our marks, but beat predicting no change between like cases. Against 36 measured valence offsets at insulators, HSE06 was 0.73 eV off on average (36% of their size), mostly too low. That missed our marks, but beat predicting no change between like cases. HSE06's isotropic hyperfine couplings were a median of 22% from 9 measured ones. That missed our marks, but beat predicting no change between like cases."}], "members": [{"member": "0%: a dangling bond on O, backed by one Si, with Si", "note": "At mid-gap HSE06 has the charge −1 when bare, and 0 with the passivant.", "HSE06": -0.38, "HISS": -0.41, "r²SCAN": -0.32}, {"member": "25%: a dangling bond on O, backed by one Si, with Si₀.₇₅Ge₀.₂₅", "note": "At mid-gap HSE06 has the charge −1 when bare, and 0 with the passivant.", "HSE06": -0.21, "HISS": -0.22, "r²SCAN": -0.16}], "agreement": {"margin": 0.05, "all methods": {"on_each_member's_sign": {"agree": 2, "disagree": 0}, "on_each_pair's_order": {"agree": 1, "disagree": 0}}, "HISS against HSE06": {"on_each_member's_sign": {"agree": 2, "disagree": 0}, "on_each_pair's_order": {"agree": 1, "disagree": 0}, "mean_difference": -0.02, "mean_absolute_difference_as_percent_of_the_mean_size": 6.8, "mean_absolute_difference_in_changes_between_members_as_percent_of_their_mean_size": 11.8}, "r²SCAN against HSE06": {"on_each_member's_sign": {"agree": 2, "disagree": 0}, "on_each_pair's_order": {"agree": 1, "disagree": 0}, "mean_difference": 0.055, "mean_absolute_difference_as_percent_of_the_mean_size": 18.6, "mean_absolute_difference_in_changes_between_members_as_percent_of_their_mean_size": 5.9}}}]}